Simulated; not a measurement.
{"formula": "Sc3Co8Sn", "space_group": "P3m1", "property": "Bader charges", "method": {"name": "r²SCAN, with Bader's analysis of the density", "program": "our DFT code", "known_error": "In our tests on over 100 crystals, our DFT code's and VASP's mean charges of an element differed by 0.01 e in the median, and by about 0.3 e at most, in perchlorates, where our DFT code's match a calculation with all the electrons."}, "notes": ["Sites are numbered by element in the order of the structure's list, and are given only where an element's atoms differ by 0.05 e or more.", "A Bader charge is not an oxidation state: in a salt it's usually smaller, and in an alloy it also counts how the atoms share the space.", "Our own script averages the atoms' charges, and gives any maximum of the density on a bond between two like atoms of a non-metal or metalloid to those atoms.", "Electrons between the atoms, as in an electride, count as an atom's unless the density has a maximum there.", "The values leave out spin–orbit coupling.", "The remaining notes are on the crystal's structure and ground state.", "r²SCAN puts the magnetic metals Cr, Fe and Co too low in energy beside many of their compounds, so one that has been made can seem unstable, most of all where that element is among its competing phases.", "r²SCAN can give a metal moments that are too large, or that the real one lacks, and can choose the wrong order."], "caution": "The crystal's structure or ground state is in some doubt; see the notes after the results.", "structure": {"cell": {"a": 4.851, "c": 8.113}, "sites": [["Sc", "1a", 0, 0, 0], ["Sc", "1a", 0, 0, 0.3778], ["Sc", "1b", "1/3", "2/3", 0.5127], ["Co", "1c", "2/3", "1/3", 0.435], ["Co", "1c", "2/3", "1/3", 0.9442], ["Co", "3d", 0.4983, 0.5017, 0.1924], ["Co", "3d", 0.8346, 0.1654, 0.6883], ["Sn", "1b", "1/3", "2/3", 0.8811]], "relaxed_in": "r²SCAN", "starting_structure": "a calculated one from the Alexandria database"}, "values": {"mean_charges_e": {"Sc": 1.49, "Co": -0.54, "Sn": -0.14}, "charges_of_unlike_sites_e": {"Co1": -0.66, "Co2": -0.39, "Co3": -0.6, "Co4": -0.5}, "mean_basin_volumes_Å3": {"Sc": 10.5, "Co": 14.3, "Sn": 19.6}}, "ground_state": {"method": "r²SCAN", "program": "our DFT code", "energy_above_hull_meV_per_atom": 27, "magnetic_order": "ferromagnetic"}, "notes_on_the_results": {"notes": ["The remaining notes are on the crystal's structure and ground state.", "In its magnetic order, a distortion strains the crystal by up to 0.5% and shifts atoms by up to 0.04 Å, which is averaged out in the structure that is given."]}, "run_times": {"this_property": ["Our DFT code, r²SCAN single point with Bader charges (12 atoms, 504 k-points, spin-polarised): 2.1 min on 16 vCPUs (AMD EPYC)."]}}